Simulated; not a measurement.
{"formula": "Sr2RuPtIn4", "space_group": "Amm2", "property": "electric field gradients and quadrupole couplings", "method": {"name": "r²SCAN", "program": "dft", "known_error": "These runs use's own PAW data, which differ from the ground state's."}, "notes": ["The gradients are for atoms at rest. Vzz is the tensor's principal value of largest size. A coupling is the size of eQVzz/h, for the isotope's tabulated quadrupole moment Q (Stone, IAEA, INDC(NDS)-0833, 2021). A site's number counts its element's sites in the structure's order.", "Spin–orbit coupling is left out, which can move the gradients at and beside Pt and In. In our tests it moved some heavy elements' by next to nothing, and Bi's in Bi₂Se₃ by over half.", "We haven't compared a gradient at Pt with measurement, so the known error doesn't cover it."], "caution": "Some of these results are doubtful; see the notes after them.", "values": {"sites": {"Sr1": {"Vzz_1e21_V_per_m2": -6.57, "asymmetry": 0.93, "isotope": "87Sr", "quadrupole_coupling_size_MHz": 48.4, "highest_NQR_line_MHz": 7.48}, "Sr2": {"Vzz_1e21_V_per_m2": -5.07, "asymmetry": 0.97, "isotope": "87Sr", "quadrupole_coupling_size_MHz": 37.4, "highest_NQR_line_MHz": 5.72}, "Ru": {"Vzz_1e21_V_per_m2": -4.99, "asymmetry": 0.45, "isotope": "101Ru", "quadrupole_coupling_size_MHz": 55.5, "highest_NQR_line_MHz": 16.0}, "Pt": {"Vzz_1e21_V_per_m2": 16.5, "asymmetry": 0.29, "Vzz_axis": "along c (towards a neighbouring Sr)"}, "In1": {"Vzz_1e21_V_per_m2": 11.3, "asymmetry": 0.57, "isotope": "115In", "quadrupole_coupling_size_MHz": 211, "highest_NQR_line_MHz": 34.2}, "In2": {"Vzz_1e21_V_per_m2": -10.0, "asymmetry": 0.9, "isotope": "115In", "quadrupole_coupling_size_MHz": 187, "highest_NQR_line_MHz": 29.1}}}, "structure": {"cell": {"a": 8.006, "b": 4.403, "c": 11.149}, "sites": [["Sr", "2a", 0, 0, 0], ["Sr", "2b", 0.5, 0, 0.117], ["Ru", "2a", 0, 0, 0.2762], ["Pt", "2b", 0.5, 0, 0.8381], ["In", "4c", 0.1921, 0, 0.7132], ["In", "4c", 0.3, 0, 0.4]], "relaxed_in": "r²SCAN", "starting_structure": "a calculated one from the Open Quantum Materials Database"}, "ground_state": {"method": "r²SCAN", "program": "dft", "energy_above_hull_meV_per_atom": 98, "magnetic_order": "none"}, "notes_on_the_results": {"notes": ["By Löwdin's projections in the DFT code, Pt's d orbitals hold 9.13 electrons, and dxy + dx²−y² − (dxz + dyz)/2 − dz² is −0.06, with z along the axis of Vzz. These counts move charge from anions to cations, so they compare only between sites with like neighbours, and to about 0.03 electron. A positive imbalance makes Vzz more positive, but uneven p orbitals, which aren't counted, often outweigh it.", "The gradient at Pt is what is left of large parts that cancel.", "At Sr1, Sr2, Ru, In1 and In2, a coarser mesh of k-points may change the gradient by up to a quarter, or by 0.04 × 10²¹ V/m² where it is small.", "Where the asymmetry is near 1, Vzz's sign and axis say little."]}, "run_times": {"this_property": ["r²SCAN single point with electric field gradients (8 atoms, 2,160 k-points): 3.8 min on 4 vCPUs (Intel Xeon).", "r²SCAN single point with electric field gradients on a coarser k-mesh as a check (8 atoms, 960 k-points): 60 s on 4 vCPUs (Intel Xeon).", "r²SCAN single point (8 atoms, 480 k-points): 73 s on 4 vCPUs (Intel Xeon).", "Together these used 24 vCPU-minutes."]}}